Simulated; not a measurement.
{"formula": "BaFe12O19", "space_group": "P6_3/mmc", "property": "relaxed structure and ground state", "method": {"name": "PBE", "program": "dft", "in_general": "The crystal is relaxed with density functional theory in a plane-wave PAW code, using PBE, a GGA functional, with spin. DFT starts from a learned potential's guess (PET-MAD or PET-OMat) where that lies near the starting structure, and from the starting structure too where the guess goes far. A few collinear magnetic orders are tried wherever a moment survives, and the relaxation keeps the starting symmetry unless such an order lowers it. All this is at 0 K, for perfectly ordered crystals, without zero-point energy, spin–orbit coupling, a Hubbard U or long-range dispersion forces.", "caveats": ["The ground state's runs didn't search the filling of the open d or f shell, so a state of lower energy, perhaps with a gap, may have been missed."]}, "caution": "Some of these results are doubtful; see the notes after them.", "values": {"volume_Å3_per_atom": 10.86, "density_g_per_cm3": 5.31, "formation_energy_eV_per_atom": -1.381, "band_gap_eV": 0.0, "magnetic_order": "ferrimagnetic", "net_spin_moment_μB_per_formula_unit": 19.95, "largest_atomic_spin_moment_μB": 3.56}, "structure": {"cell": {"a": 5.874, "c": 23.253}, "sites": [["Ba", "2c", "1/3", "2/3", 0.25], ["Fe", "2a", 0, 0, 0], ["Fe", "2b", 0, 0, 0.25], ["Fe", "4f", "1/3", "2/3", 0.526], ["Fe", "4f", "1/3", "2/3", 0.6901], ["Fe", "12k", 0.1691, 0.3382, 0.1084], ["O", "4e", 0, 0, 0.1523], ["O", "4f", "1/3", "2/3", 0.0552], ["O", "6h", 0.8172, 0.6344, 0.25], ["O", "12k", 0.1587, 0.3174, 0.5519], ["O", "12k", 0.501, 0.002, 0.1506]], "relaxed_in": "PBE", "starting_structure": "a measured one from the Crystallography Open Database", "before_relaxation": {"space_group": "P6_3/mmc", "cell": {"a": 5.865, "c": 23.099}, "sites": [["Ba", "2c", "1/3", "2/3", 0.25], ["Fe", "2a", 0, 0, 0], ["Fe", "2b", 0, 0, 0.25], ["Fe", "4f", "1/3", "2/3", 0.528], ["Fe", "4f", "1/3", "2/3", 0.6897], ["Fe", "12k", 0.1666, 0.3332, 0.1083], ["O", "4e", 0, 0, 0.1519], ["O", "4f", "1/3", "2/3", 0.0555], ["O", "6h", 0.812, 0.624, 0.25], ["O", "12k", 0.159, 0.318, 0.5523], ["O", "12k", 0.5, 0, 0.1493]]}}, "measured": ["Measured at an unlisted temperature: a = 5.865 Å and c = 23.099 Å (Collomb et al., Journal of Magnetism and Magnetic Materials, 1986; COD 1008328). The relaxed volume is 1.0% larger. In the measured cell, the relaxed fractional coordinates put every atom within 0.06 Å of its measured place."], "notes_on_the_results": {"notes": ["Relaxed BaFe₁₂O₁₉: space group P6_3/mmc, 64 atoms in the primitive cell, 10.86 Å³ per atom, 5.31 g/cm³", "Neighbours: Ba has 12 O (6 at 2.87 and 6 at 2.94 Å) [BaO₁₂ anticuboctahedron]. Fe1 and Fe4 have 6 O at 1.92 to 2.07 Å [FeO₆ octahedron, angles 80 to 99°]. Fe2 has 5 O (3 at 1.86 and 2 at 2.27 Å) [FeO₅ trigonal bipyramid]. Fe3 has 4 O (3 at 1.88 and 1 at 1.89 Å) [FeO₄ tetrahedron]. Fe5 has 6 O at 1.95 to 2.12 Å [FeO₆ octahedron, angles 82 to 98°]. O1 has 4 Fe (3 at 2.00 and 1 at 2.27 Å). O2 and O4 have 4 Fe at 1.88 to 2.12 Å. O3 has 3 Fe (1 at 1.86 and 2 at 2.07 Å) and 2 Ba at 2.94 Å. O5 has 3 Fe (1 at 1.92 and 2 at 1.95 Å) and 1 Ba at 2.87 Å. The shortest Fe–Fe distance is 2.79 Å and Ba–Fe 3.39 Å.", "Formation energy: −1.381 eV per atom, from bcc Ba (space group Im-3m), ferromagnetic bcc Fe (space group Im-3m) and O₂ molecules.", "Magnetism: ferrimagnetic, with a net moment of 19.95 μB per formula unit (μ₀M = 0.669 T). Spins are parallel out to 3.05 Å, and opposed in all of the Fe1–Fe3 pairs at 3.44 Å and in all of the Fe4–Fe5 pairs at 3.50 Å. The moments within atomic spheres, whose radii are about 0.4 of each atom's shortest bond and so grow with it, are Fe1 3.56, Fe2 3.26, Fe3 −3.16, Fe4 −3.05, Fe5 3.50, O1 0.40, O2 0.12, O3 0.08, O4 0.09, O5 0.18 μB.", "This is the lowest state found from 109 collinear starts. On one structure close to the final one, rougher runs with fewer k-points give the states these energies in meV per Fe, by the share of pairs that are opposed: none of Fe4–Fe4 at 2.80 Å, none of Fe5–Fe5 at 2.90 Å, all of Fe1–Fe5 at 3.02 Å, none of Fe1–Fe3 at 3.43 Å, all of Fe4–Fe5 at 3.49 Å and all of Fe2–Fe4 at 3.66 Å, −165; this order (none of Fe4–Fe4 at 2.80 Å, none of Fe5–Fe5 at 2.90 Å, none of Fe1–Fe5 at 3.02 Å, all of Fe1–Fe3 at 3.43 Å, all of Fe4–Fe5 at 3.49 Å and all of Fe2–Fe4 at 3.66 Å), −158; half of Fe4–Fe4 at 2.80 Å, none of Fe5–Fe5 at 2.90 Å, all of Fe1–Fe5 at 3.02 Å, none of Fe1–Fe3 at 3.43 Å, all of Fe4–Fe5 at 3.49 Å and 3/4 of Fe2–Fe4 at 3.66 Å, −154; none of Fe4–Fe4 at 2.80 Å, none of Fe5–Fe5 at 2.90 Å, none of Fe1–Fe5 at 3.02 Å, none of Fe1–Fe3 at 3.43 Å, all of Fe4–Fe5 at 3.49 Å and all of Fe2–Fe4 at 3.66 Å, 0. With each relaxed and with the full k-points, this state lies 185 meV per Fe below parallel spins. The order that is lowest in the list has no final run to set against this one, so the pattern of the opposed spins is in doubt. The list leaves out further states, from −114 up.", "In the relaxed state with parallel spins, an ion's moment is under half of its size here, so that difference isn't a coupling of the spins, and isn't counted as one.", "Band gap (PBE): none, as the valence and conduction bands overlap, by at least 0.06 eV. The density of states at the Fermi level, averaged over about 0.1 eV, is 0.11 per eV per atom. Its spin polarisation is 6%, in favour of the majority spin. It is on the verge of being a half-metal, and isn't counted as one: the majority spin has a gap of 0.68 eV, with the Fermi level within 0.05 eV of its lower edge."], "on_the_method": {"caveats": ["The order that is lowest in the list has no final run to set against this one, so the pattern of the opposed spins is in doubt."]}}, "run_times": {"this_calculation": ["The learned potential PET-OMat, first guess at the structure, which DFT may not use (64 atoms): 13 s on 4 vCPUs (Intel Xeon).", "PBE single point, 2 runs (64 atoms): 30 s (50 k-points, light settings) and 78 s (16 k-points, spin-polarised) on 4 vCPUs (AMD EPYC).", "PBE single point, 101 runs (spin-polarised): from 15 s to 15 min (both of those: 64 atoms, 50 k-points, light settings) on 16 vCPUs, summing to 2.4 h.", "PBE relaxation, 13 runs (spin-polarised): from 57 s (64 atoms, 98 k-points, 6 steps) to 17 min (64 atoms, 98 k-points, 12 steps) on 16 vCPUs, summing to 59 min.", "PBE single point, 6 runs (64 atoms, 50 k-points, spin-polarised, light settings): 3.1 to 7.2 min each on 32 vCPUs (AMD EPYC), summing to 32 min.", "PBE single point, 7 runs (64 atoms, spin-polarised): from 2.2 min to 11 min (both of those: 50 k-points, light settings) on 16 vCPUs, summing to 35 min.", "PBE single point, with its SCF unconverged, 3 runs (64 atoms, 50 k-points, spin-polarised, light settings): 3.0 to 4.9 min each on 16 vCPUs (AMD EPYC), summing to 12 min.", "PBE single point, with its SCF unconverged (64 atoms, 16 k-points, spin-polarised): 4.2 min on 4 vCPUs (AMD EPYC).", "PBE single point with band energies, 2 runs (64 atoms, 243 k-points, spin-polarised): 74 s (bands at 3 k-points) and 2.4 min (bands at 56 k-points) on 16 vCPUs (AMD EPYC).", "Together these used 86 vCPU-hours."]}}